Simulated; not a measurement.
{"film": "amorphous SiO₂", "guest": "Co", "charge": "+1", "method": "Plane-wave PAW DFT in our DFT code, at Γ, in fixed periodic cells with one added atom of the guest. Many starts were proposed by a learned potential, and r²SCAN found every structure here, with a cutoff of 330 eV, coarse grids and a held total spin. Energies are single points at those structures, with a free spin and the program's search for lower electronic states, in r²SCAN, r²SCAN+rVV10 and PBEsol at 570 eV, and in HSE06 and DD-PBE0 at 510 eV. (The cutoffs are smooth, and the program's warnings quote their upper ends, 10% higher.) Another method may prefer another site, spin or path than r²SCAN's. DD-PBE0 is PBE0 with 1/ε∞ of exact exchange, here 0.47. A full shell with a wide gap was tested for a magnetic state only in r²SCAN. There is no spin–orbit coupling, and no thermal or zero-point term. A cell's highest filled and lowest empty Kohn–Sham levels are given where they lie at the guest, shifted for its images, which can put them outside the gap.", "cells": "The film is modelled by 6 periodic cells, with no surface, which were chosen from 12 for a low energy, a wide gap and few dangling bonds. First the learned potential PET-MAD-S 1.6 quenched them from the melt at a median rate of about 80 K/ps, with springs to keep hot anions from pairing. r²SCAN, in an earlier build of our DFT code, then aged each by keeping whichever of over 100 local disturbances lowered it, and r²SCAN+rVV10 relaxed it to zero stress. This record uses 4 of them.", "check_against_measurements": "This missed its check. In SiO₂, r²SCAN's barriers of Na⁺ and Cu⁺ are 32% and 19% under those from transit times in thermal oxide: 0.66 eV (Stagg, Appl. Phys. Lett., 1977) and 0.93 ± 0.2 eV (Shacham-Diamand et al., J. Electrochem. Soc., 1993, where the charge is our assumption). Ag⁺'s and Cs⁺'s are 56% and 35% under measurements that may include an ion's injection or its release from a trap.", "known_errors": "Cells' barriers scatter by a median 21% of their mean. A missed chain leaves a barrier too high, and a missed site too low. Searched twice as hard from another seed, 11 barriers under 2.8 eV moved by a mean of 7% (37% at worst). Higher ones are usually too high: 11 moved by a mean of 12% (39% at worst), mostly downwards. The RPA, at r²SCAN's structures, differed from 113 full shells' barriers by a mean of 4%, and VASP's r²SCAN from 14 barriers by 1%. In cells four times as large, 9 barriers at charge +1 moved by a mean of 1.4%, and 3 other saddles weren't found again. Real films have rarer and deeper traps, and other defects, than a few small cells do.", "film_alone": {"atoms_in_a_cell": {"O": 72, "Si": 36}, "density_g_per_cm3": 2.24, "r²SCAN_permittivity_at_Γ_as_a_median_of_three_cells": {"static": 3.82, "optical": 2.14}, "gap_at_Γ_eV": {"r²SCAN": 6.39, "r²SCAN+rVV10": 6.27, "PBEsol": 5.66, "HSE06": 7.5, "DD-PBE0": 10.58}}, "definitions": "A cell's barrier is the highest top on the lowest chain of hops found that takes the guest from its lowest site to a site at least 10 Å away, and counts from the lowest site. The search, in r²SCAN, pulled the guest from the low sites in many directions, ran elastic bands between some of them, converged the saddles that mattered, and relaxed to both sides of each. The other methods were run only at the first site and r²SCAN's one or two highest tops, so they can miss their own highest. It's that atom's own barrier, with no field and no other defect. The charge is the whole cell's, and the barrier has no correction for its images. The film's strain energy is that of its atoms as they stand, with the guest taken away, over the untouched film. Its lasting change compares the last site with the first, each emptied and relaxed. Two of the film's atoms count as bonded up to 0.33 Å over their covalent radii's sum, unless both are Si, Ge, B or P and they share two or more N, O or C neighbours. A bond is listed as broken or made only if their distance also changes by over 0.5 Å, and a metal's contacts with metals, Si or Ge aren't listed.", "this_charge's_mean_energy_over_the_stablest_at_mid-gap_eV": {"r²SCAN": 0.0, "HSE06": 0.0}, "mean_barrier_eV": {"r²SCAN": 0.63, "r²SCAN+rVV10": 0.64, "PBEsol": 0.67, "HSE06": 0.59, "DD-PBE0": 0.6}, "methods_spread_percent_of_r²SCAN's": 13, "methods_agree_on_the_cells'_order": true, "rates": {"about": "log₁₀ of the rate a second of such a move, from each method's mean barrier, with an assumed prefactor of 10¹³ a second, no field, and the film and the charge unchanged. An error of 0.2 eV is 1.5 powers of ten at 400 °C.", "100 °C": {"r²SCAN": 4.5, "r²SCAN+rVV10": 4.4, "PBEsol": 4.0, "HSE06": 5.0, "DD-PBE0": 4.9, "r²SCAN's_slowest_and_fastest_cells": [2.5, 6.3]}, "400 °C": {"r²SCAN": 8.3, "r²SCAN+rVV10": 8.2, "PBEsol": 8.0, "HSE06": 8.6, "DD-PBE0": 8.5, "r²SCAN's_slowest_and_fastest_cells": [7.2, 9.3]}}, "by_cell": {"cell 1": {"search": "206 pulls and 10 bands met 74 sites and 28 converged saddles, in 5,733 force calls, of which the last 3,840 gained little or nothing.", "barrier_eV": {"r²SCAN": 0.51, "r²SCAN+rVV10": 0.52, "PBEsol": 0.54, "HSE06": 0.43, "DD-PBE0": 0.39}, "r²SCAN": {"lowest_site": {"film's_bonds_changed": "none", "neighbours_Å": "O 2.12, O 2.13, O 2.23, O 2.24", "guest's_Bader_charge_e": 0.82, "cell's_moment_μB": 2.0, "guest's_Hirshfeld_moment_μB": 1.92, "highest_filled_level": {"over_the_film's_valence_edge_eV": 2.93, "share_on_the_guest": 0.94}, "film's_strain_energy_eV": 0.65, "atoms_within_3.6_Å_of_the_guest_xyz": "O 1.10 0.86 -1.59; O -0.81 -0.36 1.93; O -0.52 2.16 -0.18; O -1.93 -1.13 -0.10; Si 0.77 2.44 -1.15; Si -1.92 -1.50 1.49; O 1.10 -2.76 0.69; O -1.58 -0.77 -2.60; Si -2.72 -0.73 -1.47; Si 1.81 0.03 -2.85; Si -0.04 -0.21 3.38; Si -1.53 3.17 0.66"}, "highest_top": {"distance_from_the_lowest_site_Å": 7.9, "film's_bonds_changed_since_then": "none", "neighbours_Å": "O 2.25, O 2.31, O 2.35, O 2.41", "guest's_Bader_charge_e": 0.83, "cell's_moment_μB": 2.0, "guest's_Hirshfeld_moment_μB": 1.93, "highest_filled_level": {"over_the_film's_valence_edge_eV": 2.82, "share_on_the_guest": 0.94}, "lowest_empty_level": {"over_the_film's_valence_edge_eV": 4.88, "share_on_the_guest": 0.34}, "film's_strain_energy_eV": 0.61, "atoms_within_3.6_Å_of_the_guest_xyz": "O -2.13 -0.61 0.38; O 1.38 1.01 -1.56; O -0.31 -0.81 2.19; O -0.57 -2.25 -0.65; O -0.68 2.39 -0.72; Si -1.96 -1.45 -1.02; O -1.51 -0.47 -2.22; Si 0.92 2.50 -1.09; Si -1.94 -0.81 2.00; O 1.67 2.83 0.29; O 2.28 -0.91 2.42; Si 0.94 -0.83 3.29"}, "hops": [{"top_eV": 0.2, "neighbours_at_the_top_Å": "O 2.11, O 2.16, O 2.24", "next_site_eV": 0.11, "neighbours_there_Å": "O 2.09, O 2.15, O 2.17, O 2.40", "guest_moves_Å": 1.7, "film's_largest_move_Å": 0.3, "lesser_sites_passed": 4}, {"top_eV": 0.31, "neighbours_at_the_top_Å": "O 2.00, O 2.02, O 2.14", "next_site_eV": 0.22, "neighbours_there_Å": "O 1.96, O 1.99, O 2.19", "guest_moves_Å": 1.5, "film's_largest_move_Å": 0.4}, {"top_eV": 0.48, "neighbours_at_the_top_Å": "O 2.07, O 2.19, O 2.27", "next_site_eV": 0.09, "neighbours_there_Å": "O 1.90, O 1.94, O 2.26", "guest_moves_Å": 3.2, "film's_largest_move_Å": 0.4, "lesser_sites_passed": 1}, {"top_eV": 0.41, "neighbours_at_the_top_Å": "O 2.00, O 2.10, O 2.19", "next_site_eV": 0.35, "neighbours_there_Å": "O 2.18, O 2.21, O 2.23, O 2.23", "guest_moves_Å": 1.5, "film's_largest_move_Å": 0.2}, {"top_eV": 0.51, "neighbours_at_the_top_Å": "O 2.25, O 2.31, O 2.35, O 2.41", "next_site_eV": 0.12, "neighbours_there_Å": "O 2.10, O 2.15, O 2.31", "guest_moves_Å": 2.4, "film's_largest_move_Å": 0.3, "lesser_sites_passed": 1}, {"top_eV": 0.29, "neighbours_at_the_top_Å": "O 1.95, O 2.02", "next_site_eV": 0.2, "neighbours_there_Å": "O 1.93, O 1.93", "guest_moves_Å": 1.5, "film's_largest_move_Å": 0.3}], "film's_bonds_changed_at_the_end": "none", "lasting_change_in_the_film_eV": 0.0}}, "cell 2": {"search": "291 pulls and 13 bands met 68 sites and 24 converged saddles, in 6,732 force calls, of which the last 3,662 gained little or nothing.", "barrier_eV": {"r²SCAN": 0.5, "r²SCAN+rVV10": 0.51, "PBEsol": 0.62, "HSE06": 0.52, "DD-PBE0": 0.56}, "r²SCAN": {"lowest_site": {"film's_bonds_changed": "none", "neighbours_Å": "O 2.13, O 2.19, O 2.21, O 2.22, O 2.41", "guest's_Bader_charge_e": 0.82, "cell's_moment_μB": 2.0, "guest's_Hirshfeld_moment_μB": 1.91, "highest_filled_level": {"over_the_film's_valence_edge_eV": 2.92, "share_on_the_guest": 0.91}, "film's_strain_energy_eV": 0.53, "atoms_within_3.6_Å_of_the_guest_xyz": "O -2.04 -0.08 -0.59; O 1.84 1.00 0.62; O -1.31 -0.27 1.76; O 1.14 0.72 -1.76; O 0.71 -1.81 1.42; Si 1.78 1.87 -0.77; Si -0.29 -1.23 2.58; Si -2.72 -0.14 0.95; Si -2.33 -0.31 -2.22; O 0.77 3.10 -0.67; Si 1.44 -0.12 -3.15; Si 3.20 0.39 1.35"}, "highest_top": {"distance_from_the_lowest_site_Å": 5.6, "film's_bonds_changed_since_then": "none", "neighbours_Å": "O 2.04, O 2.10", "guest's_Bader_charge_e": 0.83, "cell's_moment_μB": 2.0, "guest's_Hirshfeld_moment_μB": 1.94, "highest_filled_level": {"over_the_film's_valence_edge_eV": 2.49, "share_on_the_guest": 0.95}, "lowest_empty_level": {"over_the_film's_valence_edge_eV": 4.19, "share_on_the_guest": 0.52}, "film's_strain_energy_eV": 0.42, "atoms_within_3.6_Å_of_the_guest_xyz": "O -0.50 -1.45 1.34; O 0.58 -1.05 -1.72; O -2.34 -1.39 -0.40; O 2.33 0.82 -1.41; Si -1.45 -2.46 0.39; Si 1.50 0.04 -2.57; Si 0.88 -2.62 -1.31; O 0.30 3.14 0.82; O -0.44 -3.19 -0.62; O -2.71 0.96 1.61; Si 0.07 -1.68 2.89; O 2.14 -2.60 -0.31; O 2.05 1.66 2.15; O 0.42 0.97 -3.27"}, "hops": [{"top_eV": 0.46, "neighbours_at_the_top_Å": "O 2.13, O 2.19, O 2.20, O 2.30", "next_site_eV": 0.17, "neighbours_there_Å": "O 2.13, O 2.17, O 2.17", "guest_moves_Å": 2.9, "film's_largest_move_Å": 0.2, "lesser_sites_passed": 2}, {"top_eV": 0.45, "neighbours_at_the_top_Å": "O 2.22, O 2.23, O 2.39", "next_site_eV": 0.03, "neighbours_there_Å": "O 1.93, O 1.98, O 2.34", "guest_moves_Å": 3.0, "film's_largest_move_Å": 0.3, "lesser_sites_passed": 2}, {"top_eV": 0.18, "top_is": "the highest point of a pull or a band, as no saddle converged", "neighbours_at_the_top_Å": "O 1.94, O 2.11, O 2.36", "next_site_eV": 0.09, "neighbours_there_Å": "O 1.93, O 2.01, O 2.24", "guest_moves_Å": 0.6, "film's_largest_move_Å": 0.1}, {"top_eV": 0.5, "neighbours_at_the_top_Å": "O 2.04, O 2.10", "next_site_eV": 0.41, "neighbours_there_Å": "O 2.17, O 2.20, O 2.32", "guest_moves_Å": 2.4, "film's_largest_move_Å": 0.2, "lesser_sites_passed": 4}, {"top_eV": 0.49, "neighbours_at_the_top_Å": "O 1.95, O 1.95, O 2.37", "next_site_eV": 0.11, "neighbours_there_Å": "O 2.02, O 2.06, O 2.30", "guest_moves_Å": 4.0, "film's_largest_move_Å": 0.2, "lesser_sites_passed": 2}, {"top_eV": 0.24, "top_is": "a site with next to no barrier beside it", "neighbours_at_the_top_Å": "O 2.02, O 2.04", "next_site_eV": 0.24, "neighbours_there_Å": "O 2.02, O 2.04", "guest_moves_Å": 1.9, "film's_largest_move_Å": 0.4}], "film's_bonds_changed_at_the_end": "none", "lasting_change_in_the_film_eV": 0.0}}, "cell 3": {"search": "251 pulls and 29 bands met 64 sites and 24 converged saddles, in 6,155 force calls, of which the last 3,827 gained little or nothing.", "barrier_eV": {"r²SCAN": 0.73, "r²SCAN+rVV10": 0.73, "PBEsol": 0.74, "HSE06": 0.69, "DD-PBE0": 0.73}, "r²SCAN": {"lowest_site": {"film's_bonds_changed": "none", "neighbours_Å": "O 2.00, O 2.02, O 2.21", "guest's_Bader_charge_e": 0.81, "cell's_moment_μB": 2.0, "guest's_Hirshfeld_moment_μB": 1.93, "highest_filled_level": {"over_the_film's_valence_edge_eV": 2.59, "share_on_the_guest": 0.94}, "lowest_empty_level": {"over_the_film's_valence_edge_eV": 5.12, "share_on_the_guest": 0.68}, "film's_strain_energy_eV": 0.53, "atoms_within_3.6_Å_of_the_guest_xyz": "O -1.34 -1.45 0.35; O 1.17 1.60 0.35; O -0.20 0.33 -2.18; Si -1.69 -1.32 2.00; O 2.40 -0.15 1.74; O -0.48 -0.73 2.90; Si 0.94 2.93 -0.62; Si 2.51 1.38 1.31; Si 1.14 1.03 -2.85; Si -2.49 -1.95 -0.79; O -2.28 -1.13 -2.12; O -0.64 3.27 -0.56; Si -1.50 -0.15 -3.10; O 1.47 2.38 -2.05; O -2.90 -0.30 1.96"}, "highest_top": {"distance_from_the_lowest_site_Å": 1.7, "film's_bonds_changed_since_then": "none", "neighbours_Å": "O 2.18, O 2.19, O 2.21", "guest's_Bader_charge_e": 0.83, "cell's_moment_μB": 2.0, "guest's_Hirshfeld_moment_μB": 1.94, "highest_filled_level": {"over_the_film's_valence_edge_eV": 2.48, "share_on_the_guest": 0.93}, "lowest_empty_level": {"over_the_film's_valence_edge_eV": 4.5, "share_on_the_guest": 0.47}, "film's_strain_energy_eV": 0.58, "atoms_within_3.6_Å_of_the_guest_xyz": "O 0.68 0.26 -2.05; O -0.32 2.00 0.85; O 0.84 0.16 2.04; O -1.86 0.73 -1.71; Si 0.97 1.77 1.82; Si -0.50 1.39 -2.30; O -0.15 2.77 -1.56; O 2.36 2.07 1.08; O -2.97 -1.22 0.91; Si -0.69 3.29 -0.11; Si 1.12 -0.90 -3.17; O 3.54 -0.07 0.03; O 1.75 -2.09 -2.31"}, "hops": [{"top_eV": 0.73, "neighbours_at_the_top_Å": "O 2.18, O 2.19, O 2.21", "next_site_eV": 0.38, "neighbours_there_Å": "O 2.17, O 2.19, O 2.24, O 2.45", "guest_moves_Å": 3.2, "film's_largest_move_Å": 0.4}, {"top_eV": 0.66, "neighbours_at_the_top_Å": "O 1.95, O 2.01, O 2.50", "next_site_eV": 0.45, "neighbours_there_Å": "O 1.89, O 1.90, O 2.42", "guest_moves_Å": 3.1, "film's_largest_move_Å": 0.5, "lesser_sites_passed": 2}, {"top_eV": 0.55, "neighbours_at_the_top_Å": "O 1.92, O 2.01, O 2.08", "next_site_eV": 0.29, "neighbours_there_Å": "O 2.11, O 2.13, O 2.18, O 2.22", "guest_moves_Å": 1.5, "film's_largest_move_Å": 0.3}, {"top_eV": 0.67, "neighbours_at_the_top_Å": "O 2.01, O 2.01", "next_site_eV": 0.55, "neighbours_there_Å": "O 2.19, O 2.25, O 2.26", "guest_moves_Å": 2.9, "film's_largest_move_Å": 0.4, "lesser_sites_passed": 2}, {"top_eV": 0.62, "neighbours_at_the_top_Å": "O 2.04, O 2.07", "next_site_eV": 0.35, "neighbours_there_Å": "O 2.06, O 2.06, O 2.12", "guest_moves_Å": 2.0, "film's_largest_move_Å": 0.5}], "film's_bonds_changed_at_the_end": "none", "lasting_change_in_the_film_eV": 0.0}}, "cell 4": {"search": "274 pulls and 24 bands met 73 sites and 17 converged saddles, in 6,506 force calls, of which the last 3,856 gained little or nothing.", "barrier_eV": {"r²SCAN": 0.77, "r²SCAN+rVV10": 0.8, "PBEsol": 0.79, "HSE06": 0.73, "DD-PBE0": 0.72}, "r²SCAN": {"lowest_site": {"film's_bonds_changed": "none", "neighbours_Å": "O 2.06, O 2.08, O 2.11, O 2.21", "guest's_Bader_charge_e": 0.82, "cell's_moment_μB": 2.0, "guest's_Hirshfeld_moment_μB": 1.9, "highest_filled_level": {"over_the_film's_valence_edge_eV": 3.13, "share_on_the_guest": 0.92}, "film's_strain_energy_eV": 0.47, "atoms_within_3.6_Å_of_the_guest_xyz": "O -0.59 -1.26 -1.52; O 0.79 -1.13 1.55; O 0.03 1.83 1.06; O -1.96 0.99 -0.18; O 0.23 0.86 -2.68; Si -1.56 2.20 0.85; Si -0.91 -0.30 -2.83; O -0.87 -2.93 0.53; Si -1.28 -2.67 -1.00; Si 1.47 2.22 1.70; Si 0.15 -2.66 1.72; Si 1.35 -0.47 2.97; O 1.99 0.95 2.58; Si -3.07 1.07 -1.39; O -2.38 0.34 -2.65; O 2.57 2.44 0.56"}, "highest_top": {"distance_from_the_lowest_site_Å": 3.6, "film's_bonds_changed_since_then": "none", "neighbours_Å": "O 1.91, O 2.03, O 2.12, O 2.40", "guest's_Bader_charge_e": 0.8, "cell's_moment_μB": 2.0, "guest's_Hirshfeld_moment_μB": 1.88, "highest_filled_level": {"over_the_film's_valence_edge_eV": 2.7, "share_on_the_guest": 0.89}, "lowest_empty_level": {"over_the_film's_valence_edge_eV": 4.68, "share_on_the_guest": 0.62}, "film's_strain_energy_eV": 0.77, "atoms_within_3.6_Å_of_the_guest_xyz": "O 0.03 0.30 1.88; O 0.20 -0.92 -1.80; O -1.28 1.14 -1.24; O 2.27 0.33 0.69; Si -1.28 -0.27 -2.12; Si 1.58 0.81 2.10; Si 2.79 -1.13 0.12; O 1.89 -2.27 0.81; Si -1.22 -0.02 2.88; Si 1.64 -0.68 -2.60; O -2.50 -0.47 2.03; O 2.72 -1.03 -1.48; O -2.49 -1.28 -1.86; Si -1.14 2.66 -1.98"}, "hops": [{"top_eV": 0.6, "neighbours_at_the_top_Å": "O 2.09, O 2.18", "next_site_eV": 0.32, "neighbours_there_Å": "O 2.08, O 2.08, O 2.12", "guest_moves_Å": 2.8, "film's_largest_move_Å": 0.1, "lesser_sites_passed": 3}, {"top_eV": 0.77, "neighbours_at_the_top_Å": "O 1.91, O 2.03, O 2.12, O 2.40", "next_site_eV": 0.51, "neighbours_there_Å": "O 2.09, O 2.14, O 2.18, O 2.21", "guest_moves_Å": 2.7, "film's_largest_move_Å": 0.2}, {"top_eV": 0.77, "neighbours_at_the_top_Å": "O 2.05, O 2.15, O 2.38, O 2.43, Si 2.47", "next_site_eV": 0.46, "neighbours_there_Å": "O 2.04, O 2.13, O 2.16", "guest_moves_Å": 1.7, "film's_largest_move_Å": 0.4}, {"top_eV": 0.67, "neighbours_at_the_top_Å": "O 2.11, O 2.16, O 2.42", "next_site_eV": 0.49, "neighbours_there_Å": "O 2.04, O 2.06, O 2.29", "guest_moves_Å": 1.3, "film's_largest_move_Å": 0.3}, {"top_eV": 0.7, "neighbours_at_the_top_Å": "O 2.13, O 2.21, O 2.28, O 2.46", "next_site_eV": 0.24, "neighbours_there_Å": "O 2.14, O 2.16, O 2.27, O 2.39, O 2.48", "guest_moves_Å": 2.1, "film's_largest_move_Å": 0.3}, {"top_eV": 0.66, "neighbours_at_the_top_Å": "O 1.93, O 1.98", "next_site_eV": 0.52, "neighbours_there_Å": "O 1.92, O 1.93", "guest_moves_Å": 2.9, "film's_largest_move_Å": 0.3, "lesser_sites_passed": 1}], "film's_bonds_changed_at_the_end": "none", "lasting_change_in_the_film_eV": 0.0}}}, "run_times": ["further relaxations at one charge, in r²SCAN at the searches' cutoff, in our DFT code, 2 runs (109 atoms): 136 to 169 s each on one H100.", "a stretch of the search for hops, in r²SCAN at the searches' cutoff, in our DFT code, 4 runs (109 atoms): 2,250 to 2,834 s each on one H200.", "single points in r²SCAN, with the search for lower states, in our DFT code, 12 runs (108 to 109 atoms): 79 to 596 s each on 8 vCPUs (AMD EPYC).", "single points in r²SCAN, then r²SCAN+rVV10, then PBEsol, with the search for lower states, in our DFT code, 12 runs (109 atoms): 151 to 338 s each on 8 vCPUs (AMD EPYC).", "single points in HSE06, then DD-PBE0, with the search for lower states, in our DFT code, 12 runs (109 atoms): 39 to 62 s each on one H200.", "relaxations of the film with the guest taken out, in r²SCAN at the searches' cutoff, in our DFT code, 4 runs (108 atoms): 91 to 128 s each on 4 vCPUs (AMD EPYC).", "further relaxations at one charge, in r²SCAN at the searches' cutoff, in our DFT code, 2 runs (109 atoms): 147 to 160 s each on one H200."]}